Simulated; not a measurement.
{"formula": "Na2Cu2ZrS4", "space_group": "C2/m", "property": "point defect", "of": {"defect": "Na on Cu's site"}, "method": {"name": "r²SCAN supercell at one k-point, searched from several starting structures in PBEsol, corrected for its size, and set against HSE06's band edges", "program": "VASP 6.6.1, with our DFT code for the band edges and the permittivity, and pydefect 0.10.1 for the correction"}, "notes": ["Charges from +2 to −2 were calculated, in a supercell of 54 atoms whose images lie 9.5 Å apart. There, at one mean-value k-point, away from Γ, VASP relaxed 15 defect structures with PBEsol, and then, with r²SCAN, the best at each charge that the defect held. A relaxation stops, often at its first step in the second functional, once it is predicted to gain under 4 meV more in the first or 8 meV in the second, and that gain is counted. One that runs out of steps may have up to 50 meV left. The size correction (after Kumagai and Oba) uses a static permittivity of 12 to 33 by axis, from our DFT code's perturbation theory with r²SCAN. That functional gives this crystal a direct gap of only 0.11 eV, so the permittivity is a rough one, from a coarse k-mesh that avoids the points of high symmetry.", "An electron that might trap itself beside it wasn't sought. Only the nearest neighbours are listed, so longer bonds may be left out.", "The remaining notes are on the crystal's structure and ground state.", "r²SCAN puts Cu's and Ag's filled d levels too high, so such a compound's gap is typically 0.6 to 1.1 eV too narrow, and can close."], "caution": "Some of these results are doubtful; see the notes after them.", "structure": {"cell": {"a": 13.676, "b": 3.728, "c": 7.068, "beta": 112.45}, "sites": [["Na", "4i", 0.138, 0, 0.5591], ["Cu", "4i", 0.32, 0, 0.0116], ["Zr", "2a", 0, 0, 0], ["S", "4i", 0.2045, 0, 0.2008], ["S", "4i", 0.4891, 0, 0.2469]], "relaxed_in": "r²SCAN", "starting_structure": "a calculated one from the Materials Project"}, "values": {"stable_charges": null, "transition_levels": null, "formation_energy_with_fermi_level_at_valence_band_top_eV": null, "formation_energy_with_fermi_level_in_mid_gap_eV": null}, "ground_state": {"method": "r²SCAN", "program": "our DFT code", "energy_above_hull_meV_per_atom": 1, "magnetic_order": "none"}, "notes_on_the_results": {"notes": ["The band edges are HSE06's, by our DFT code, 0.7 eV apart. Aligned by the mean electrostatic potential, HSE06's valence-band top lies 0.56 eV below r²SCAN's, and its conduction-band bottom 0.06 eV above r²SCAN's, whose gap is 0.11 eV with the supercell's settings. Unless it is said below, a deep level stays put while those edges move, so its depth changes by that edge's shift.", "The defect's levels aren't settled, since not every starting structure settled in the search for a distortion that traps a hole there.", "What follows is what came out all the same, and none of it is settled. The states that are counted give no level in the gap.", "At a charge of 0, it has 4 S at 2.49 Å and 2 Cu at 2.70 Å, where Cu had 4 S at 2.27 to 2.43 Å and 2 Cu at 2.63 Å.", "Formation energy, not settled: 1.57 eV with the Fermi level in mid-gap (1.57 eV at the valence-band top and 1.57 eV at the conduction-band bottom), under the conditions of growth that favour the defect most, with chemical potentials, counted from the elements at 0 K, of −1.83 eV for Na and 0.00 eV for Cu, in equilibrium with solid Na₂ZrS₃ from the Materials Project and solid NaCuZrS₃ from the Materials Project.", "Not every starting structure settled in the search for a distortion that traps a hole at a charge of 0, so a lower state at a charge of +1 may have been missed."], "on_the_method": {"known_error": "This sort of defect wasn't checked systematically, but donors' levels deeper than 0.1 eV were 0.4 eV from measured ones on average, and anion vacancies' 0.6 eV; formation energies were 0.5 eV off for Schottky and Frenkel pairs, nearly all in halides, and a like calculation of neutral oxygen vacancies was 0.8 eV off."}}, "run_times": {"this_property": ["Our DFT code, r²SCAN single point (9 atoms, 60 k-points): 8 s on 4 vCPUs (Intel Xeon).", "Our DFT code, HSE06 single point with band energies, 2 runs (9 atoms, 108 k-points): 36 s (bands at 1 k-point) and 93 s (bands at 5 k-points) on 16 vCPUs.", "Our DFT code, HSE06 single point (9 atoms, 108 k-points): 43 s on 16 vCPUs (Intel Xeon).", "Our DFT code, r²SCAN single point with band energies (9 atoms, 108 k-points, bands at 4 k-points): 11 s on 4 vCPUs (Intel Xeon).", "Our DFT code, r²SCAN DFPT permittivity and Born charges with their ground state (9 atoms, 60 k-points): 48 s on 16 vCPUs (AMD EPYC).", "Our DFT code, r²SCAN DFPT Γ-point phonons with their ground state (9 atoms, 60 k-points): 7.0 min on 16 vCPUs (Intel Xeon).", "pydefect, finite-size charge corrections, 12 runs: 2 to 4 s each on 4 vCPUs, summing to 34 s.", "Its runs, timed or not, include those on the perfect crystal, and any on an element, but not those behind its hull of competing phases."]}}